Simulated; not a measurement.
{"formula": "MoFe2GaN", "space_group": "P4/mmm", "property": "plasma frequency and Fermi velocity", "method": {"name": "r²SCAN", "program": "The DFT code and BoltzTraP2 26.3.1", "known_error": "In our tests on 28 metals, its plasma frequencies missed the measured ones by 13% in the median and were mostly too high, most of all in the magnets Fe and FeSn, at 1.7 and 2.6 times the measured."}, "notes": ["BoltzTraP2 interpolated the bands from 294 irreducible k-points. The sums over the Fermi surface are at 300 K, without spin–orbit coupling. The plasma frequency is Drude's, unscreened. All electrons are taken to have one mean free path λ, which isn't calculated. Correlations that make electrons heavier are left out.", "These are the figures of the magnetic order that is given, and can change much with that order.", "The remaining notes are on the crystal's structure and ground state.", "r²SCAN can give a metal moments that are too large, or that the real one lacks, and can choose the wrong order."], "values": {"plasma_frequency_eV": 3.31, "rms_fermi_velocity_1e5_m_per_s": 3.35, "resistivity_times_mean_free_path_1e-16_ohm_m2": 16.3, "lowest_plasma_frequency_eV": 2.93, "highest_plasma_frequency_eV": 3.97, "resistivity_times_mean_free_path_along_best_axis_1e-16_ohm_m2": 11.6, "resistivity_times_mean_free_path_along_worst_axis_1e-16_ohm_m2": 20.4, "spin_polarisation_of_current_percent": -61}, "structure": {"cell": {"a": 3.809, "c": 4.089}, "sites": [["Mo", "1a", 0, 0, 0], ["Fe", "2e", 0, 0.5, 0.5], ["Ga", "1c", 0.5, 0.5, 0], ["N", "1b", 0, 0, 0.5]], "relaxed_in": "r²SCAN", "starting_structure": "a calculated one from the Alexandria database"}, "ground_state": {"method": "r²SCAN", "program": "dft", "energy_above_hull_meV_per_atom": 144, "magnetic_order": "ferromagnetic"}, "notes_on_the_results": {"notes": ["The plasma frequency is 2.93 eV in the ab plane and 3.97 along c, with a root mean square of 3.31.", "The resistivity times λ is 20.4 × 10⁻¹⁶ Ω m² in the ab plane and 11.6 along c, with a harmonic mean of 16.3.", "The mean plasma frequency is 1.46 eV for the majority spin and 2.97 eV for the minority spin, which add in squares. In these sums the two spins have 0.02 and 0.42 states per eV and atom, with root-mean-square velocities of 6.76 and 3.08 × 10⁵ m/s. With one relaxation time, the current's spin polarisation is 61%, in favour of the minority spin."]}, "run_times": {"this_property": ["r²SCAN single point with band energies (5 atoms, 1,452 k-points, bands at 128 k-points, spin-polarised): 18 s on 4 vCPUs (AMD EPYC).", "r²SCAN single point with band energies, 2 runs (5 atoms, 1,452 k-points, spin-polarised): 7 s (bands at 294 k-points) and 11 s (bands at 320 k-points) on 16 vCPUs (AMD EPYC).", "BoltzTraP2, band interpolation and Boltzmann transport, 2 runs (5 atoms, 8 bands): 9 s (128 irreducible k-points) and 10 s (294 irreducible k-points) on 4 vCPUs (AMD EPYC).", "Together these used 7.3 vCPU-minutes."]}}